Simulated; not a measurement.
{"formula": "BiInS", "space_group": "C2/m", "property": "phonon spectrum", "method": {"name": "harmonic phonons by finite displacements in r²SCAN+rVV10", "program": "The DFT code for the forces and phonopy 4.13 for the interpolation, with our own scripts for the force constants and sums", "known_error": "In our tests of r²SCAN on insulators without moments, the highest optical frequency at Γ, without any longitudinal shift, was typically 1.3% from the measured one (91 crystals) and the entropy at 298 K 1.2% (62), with nine in ten within about 6 and 4%, but one soft polar mode was 30% too low."}, "notes": ["The force constants are from frozen waves at 6 distinct wavevectors, on a superlattice that is at least 8 Å across.", "The LO–TO splitting is from Born charges and ε∞ found by perturbation theory with r²SCAN.", "The optical frequencies at Γ are without the shift of the longitudinal modes.", "The sums over the modes are given whether or not the crystal survives to each temperature, and leave out anharmonicity and thermal expansion.", "An instability between the calculated wavevectors could be missed, as could a weak one to a uniform strain.", "The Debye temperature is that of a Debye spectrum with the same mean frequency, and can lie far from the usual one, which rests on the sound waves.", "The dispersion's lines are in the reciprocal axes of the conventional cell, and run from Γ up to the wave that doubles the primitive cell. A point with * is interpolated, which is least sure for the lowest branches, and can make a real mode imaginary. At ζ = 0 the longitudinal modes have their shift for that direction. On a superlattice under 10 Å across, a low mode with * can be off by half or more, as one was in our test of HfVGe. Here the interpolation may well make the lowest modes too soft.", "Wavevectors q are in the reciprocal axes of the conventional cell.", "The vibrations are calculated without spin–orbit coupling, which can shift them with such heavy atoms.", "The remaining notes are on the crystal's structure and ground state.", "The ground state's two gaps alone don't show whether spin–orbit coupling has inverted the bands.", "Without spin–orbit coupling, the gap in r²SCAN+rVV10 of a compound of Pb, Bi or Po can be far wider than the real one, as it is in PbTe and Bi₂Te₃.", "With spin–orbit coupling a gap in r²SCAN+rVV10 is usually too narrow, unless the bands are inverted, so it needn't be nearer the real one than the gap without."], "caution": "Some of these results are doubtful; see the notes after them.", "values": {"has_imaginary_modes": false, "highest_frequency_cm-1": 280, "optical_frequencies_at_gamma_cm-1": [41, 49, 67, 78, 78, 108, 129, 136, 162, 214, 223, 225, 248, 251, 266], "highest_longitudinal_frequency_at_gamma_cm-1": 273, "frequencies_at_zone_boundary_cm-1": {"q = (1, 0, 0)": [14, 22, 34, 36, 51, 62, 76, 79, 108, 133, 135, 162, 222, 224, 225, 248, 255, 272], "q = (0, 0, 1/2)": [22, 26, 28, 39, 41, 53, 78, 81, 108, 126, 148, 157, 220, 226, 227, 246, 267, 275], "q = (1, 0, 1/2)": [22, 24, 39, 39, 46, 60, 78, 80, 108, 125, 144, 158, 219, 226, 246, 256, 263, 266], "q = (1/2, 1/2, 0)": [36, 39, 55, 56, 64, 65, 95, 97, 118, 118, 159, 160, 213, 213, 243, 245, 278, 280], "q = (1/2, 1/2, 1/2)": [36, 41, 47, 49, 64, 67, 100, 103, 117, 118, 158, 158, 212, 212, 239, 244, 277, 277]}, "dispersion_cm-1": {"(ζ, 0, 0)": {"ζ = 0": [0, 0, 0, 41, 50, 67, 78, 79, 108, 129, 136, 162, 220, 223, 225, 248, 266, 268], "ζ = 1/4*": [2, 9, 15, 40, 49, 66, 78, 79, 108, 130, 135, 162, 220, 223, 225, 248, 263, 270], "ζ = 1/2*": [7, 16, 27, 39, 48, 65, 77, 79, 108, 131, 135, 162, 221, 223, 225, 248, 259, 271], "ζ = 3/4*": [12, 21, 33, 37, 50, 63, 76, 79, 108, 132, 135, 162, 222, 224, 225, 248, 256, 272], "ζ = 1": [14, 22, 34, 36, 51, 62, 76, 79, 108, 133, 135, 162, 222, 224, 225, 248, 255, 272]}, "(0, ζ, 0)": {"ζ = 0": [0, 0, 0, 41, 49, 67, 78, 79, 108, 129, 136, 162, 214, 225, 248, 251, 264, 266], "ζ = 1/4*": [19, 28, 37, 55, 62, 69, 78, 93, 113, 123, 144, 163, 212, 217, 244, 257, 266, 275], "ζ = 1/2*": [37, 38, 55, 55, 62, 68, 96, 96, 117, 118, 157, 162, 212, 213, 242, 246, 278, 280], "ζ = 3/4*": [28, 31, 35, 54, 60, 68, 80, 95, 114, 125, 142, 166, 214, 216, 242, 242, 272, 274], "ζ = 1": [14, 22, 34, 36, 51, 62, 76, 79, 108, 133, 135, 162, 222, 224, 225, 248, 255, 272]}, "(0, 0, ζ)": {"ζ = 0": [0, 0, 0, 41, 49, 67, 78, 79, 108, 129, 136, 162, 223, 225, 226, 248, 266, 273], "ζ = 1/8*": [3, 10, 14, 41, 48, 64, 78, 78, 108, 128, 138, 161, 223, 224, 227, 248, 266, 273], "ζ = 1/4*": [9, 18, 25, 40, 45, 58, 78, 80, 108, 127, 142, 159, 222, 224, 227, 247, 266, 274], "ζ = 3/8*": [17, 24, 29, 39, 42, 54, 78, 81, 108, 127, 146, 158, 221, 226, 227, 247, 267, 275], "ζ = 1/2": [22, 26, 28, 39, 41, 53, 78, 81, 108, 126, 148, 157, 220, 226, 227, 246, 267, 275]}}, "density_of_states": {"bin_width_cm-1": 20, "percent_of_modes": [2, 12, 13, 9, 7, 9, 5, 7, 4, 0, 8, 5, 9, 11, 0]}, "mean_frequency_cm-1": 136, "mean_frequency_by_element_cm-1": {"Bi": 79, "In": 112, "S": 217}, "debye_temperature_of_the_mean_frequency_K": 261, "widest_gap_cm-1": 43, "branch_groups": [{"branches": 12, "range_cm-1": [0, 167], "kinetic_energy_percent": {"Bi": 50, "In": 41}}, {"branches": 6, "range_cm-1": [210, 280], "kinetic_energy_percent": {"S": 82, "In": 18}}], "zero_point_energy_meV_per_atom": 25.3, "vibrational_free_energy_meV_per_atom": {"50 K": 23, "100 K": 16, "200 K": -12, "298 K": -50, "600 K": -213, "1000 K": -488}, "vibrational_entropy_J_per_K_mol_atoms": {"50 K": 9.1, "100 K": 19.1, "200 K": 33.3, "298 K": 42.5, "600 K": 59.5, "1000 K": 72.1}, "isochoric_heat_capacity_J_per_K_mol_atoms": {"50 K": 11.1, "100 K": 17.8, "200 K": 22.5, "298 K": 23.8, "600 K": 24.6, "1000 K": 24.8}, "isochoric_specific_heat_at_298_K_J_per_g_K": 0.2, "mean_on_site_force_constant_N_per_m": {"Bi": 103, "In": 120, "S": 97}, "rms_displacement_along_one_axis_at_298_K_Å": null, "rms_displacement_along_one_axis_at_0_K_Å": null, "rms_displacement_by_axis_at_298_K_Å": null}, "structure": {"cell": {"a": 12.484, "b": 4.084, "c": 7.803, "beta": 115.59}, "sites": [["Bi", "4i", 0.1512, 0, 0.4435], ["In", "4i", 0.1706, 0, 0.0924], ["S", "4i", 0.3873, 0, 0.1292]], "relaxed_in": "r²SCAN+rVV10", "starting_structure": "a calculated one from the Alexandria database"}, "ground_state": {"method": "r²SCAN+rVV10", "program": "dft", "energy_above_hull_meV_per_atom": 50, "magnetic_order": "none"}, "notes_on_the_results": {"notes": ["No mode is imaginary at the wavevectors that were calculated. Between them the interpolation dips to 3i cm⁻¹ in a few modes, which is probably its own error.", "The zone's boundary is listed only where a wave doubles the cell. The softest mode there has 58% of its kinetic energy on Bi and 33% on In, and moves the atoms mostly along c.", "The displacements are unsettled and may be far off, and the sums at 50 to 200 K are less sure than the rest, since they rest on the longest waves, which the interpolation makes too soft.", "The remaining notes are on the crystal's structure and ground state.", "The crystal lies 50 meV per atom above another structure of this formula, one built by analogy with a form of BiInTe, in space group Pnma."]}, "run_times": {"this_property": ["r²SCAN+rVV10 single point, 49 runs: from 11 s (6 atoms, 336 k-points) to 41 s (12 atoms, 168 k-points) on 16 vCPUs, summing to 18 min.", "r²SCAN DFPT permittivity and Born charges with their ground state (6 atoms, 240 k-points, further k-points of its own for the field's response): 50 s on 16 vCPUs (AMD EPYC).", "phonopy, phonon spectrum and thermal properties from given force constants (6 atoms): 2 s on 4 vCPUs (AMD EPYC).", "phonopy, phonon density of states from given force constants (6 atoms): 1 s on 4 vCPUs (AMD EPYC).", "phonopy, phonon dispersion from given force constants (6 atoms): 2 s on 4 vCPUs (AMD EPYC).", "Together these used 4.9 vCPU-hours."]}}